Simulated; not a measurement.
{"reaction": "P(NEt2)3 → P(NEt2)2 + NEt2", "what": "Loss of NEt2 from tris(diethylamino)phosphine as a radical, in the gas", "ligands": {"NEt2": "diethylamido"}, "about": "Each species is calculated as one uncharged molecule in vacuum, in its lowest form found, whatever its form in a real solid, liquid or vapour. Molecules are chosen to fill series, and some have never been made.", "series": ["Loss of NEt2 from M(NEt2)3 as a radical, in the gas", "Loss of X from PX3 as a radical, in the gas", "Loss of NEt2 from P(NEt2)Z2 as a radical, in the gas"], "method": {"program": "The DFT code, in Gaussian basis sets, with all electrons and scalar relativity (X2C).", "structures": "Shapes, conformers and spins were searched with the learned potential OrbMol-v2. The lowest few of each spin were then relaxed in PBE0-D3(BJ), which also gave the harmonic vibrations. That used x2c-TZVPPall on C and H, and the energies' basis on other atoms.", "energies": "Single points on those structures, each with a search for lower electronic states, in x2c-TZVPPall (quadruple zeta from K on) with added diffuse functions, and with no counterpoise correction. Open shells are unrestricted, and so is a singlet where that lowers it. Each species has the spin that is lowest in ωB97M-V, which is the main method. ωB97M(2) is a double hybrid.", "CCSD(T)": "On restricted Hartree–Fock orbitals, in x2c-TZVPPall, plus MP2's change on going to x2c-QZVPPall with added diffuse functions. Hf to Hg instead have cc-pwCVTZ-PP and cc-pwCVQZ-PP, with core potentials. The valence is correlated, with any shells just under it, and the rest is frozen. It isn't extrapolated to a complete basis.", "thermal_terms": "An ideal gas at 1 bar, of rigid rotors with PBE0-D3(BJ)'s unscaled harmonic vibrations. The entropy of modes under about 100 cm⁻¹ is damped by Grimme's formula. Only one conformer counts, so entropies and free energies of floppy molecules are rough. All the methods share these terms, and the spin–orbit shift.", "charges_and_bond_orders": "Intrinsic charges and spin populations come from the DFT code's own form of intrinsic atomic orbitals, and bond orders are Wiberg–Mayer indices in similar orbitals.", "spin_orbit_coupling": "Only degenerate radicals' first-order lowering is counted, from their PBE0 orbitals, or for a free atom from the DFT code's built-in PBE atom."}, "check_against_measurements": "This reaction counts as unchecked, as the check had too few cases like it. On 36 measured main-group bond enthalpies (nearly all to H, halogens or alkyls, and none of them to Ga or In), ωB97M-V is off by a mean of 10 kJ/mol (3.1%), and passes the marks that were set beforehand.", "check_of_the_search": "Of 139 random reactions that were searched again, with 2.5 times the effort and other random starts, 0 of 263 species and 2 of 32 saddles came out over 4 kJ/mol lower. The largest fall in a barrier was 41 kJ/mol (13%). The reaction enthalpies moved by a mean of 0.1 kJ/mol (0.04%). That leaves out 1 whose repeat hadn't ended.", "products_less_reactants": {"enthalpy_at_298_K_kJ_per_mol": {"ωB97M-V": 281.4, "PBE0-D3(BJ)": 261.8, "r²SCAN-D4": 242.1, "ωB97M(2)": 284.6, "CCSD(T)": 282.3}, "agreement": "The 5 values agree on its sign. They span 42 kJ/mol, or 15% of ωB97M-V's.", "its_parts_kJ_per_mol": {"ωB97M-V electronic energy": 297.3, "spin–orbit shift": 0.0, "PBE0-D3(BJ) zero-point energy": -20.2, "heating to 298 K": 4.2}, "PBE0-D3(BJ)_entropy_at_298_K_J_per_mol_K": 227, "ωB97M-V_Gibbs_energy_at_1_bar_kJ_per_mol": {"298 K": 214, "500 K": 168, "700 K": 123}, "D3(BJ)_dispersion's_part_of_PBE0's_value_kJ_per_mol": 36.0}, "the_broken_bond_in_PBE0-D3(BJ)": {"ligand": "NEt2", "distances_Å": {"P–N": 1.735}, "bond_order": 0.83, "relaxed_force_constant_N_per_m": 332, "ligand's_intrinsic_charge_e": -0.31, "ligand's_Bader_charge_e": -0.68, "electronic_energy_to_part_the_unrelaxed_fragments_kJ_per_mol": 325, "their_relaxation_afterwards_kJ_per_mol": {"the rest": -31, "the ligand": -17}}, "ceilings_on_the_rate": {"method": "A rough ceiling, as no path was searched: the equilibrium constant, times the rate at which the two products would rejoin if every collision of hard spheres 5 Å across did so, and at most kT/h. A barrier to rejoining, a change of spin or the need to line up makes the real rate lower, perhaps by powers of ten. It's the forward rate alone, in the high-pressure limit, so a small molecule at a reactor's pressure can be far slower, and a surface far faster. The rates aren't checked against measurements, and an error of 10 kJ/mol changes one 8-fold at 300 °C. The methods share their entropies, whose error can be tenfold too, and isn't in the spread.", "200 °C": {"log10_of_the_rate_per_s": {"ωB97M-V": -9.5, "PBE0-D3(BJ)": -7.3, "r²SCAN-D4": -5.2, "ωB97M(2)": -9.8, "CCSD(T)": -9.6}, "spread_across_methods_in_powers_of_ten": 4.7, "in_ωB97M-V": {"set_by": "the products' parting", "ΔH_kJ_per_mol": 280, "log10_of_the_prefactor_of_exp(−ΔH/RT)_per_s": 21.5}}, "300 °C": {"log10_of_the_rate_per_s": {"ωB97M-V": -4.1, "PBE0-D3(BJ)": -2.3, "r²SCAN-D4": -0.5, "ωB97M(2)": -4.4, "CCSD(T)": -4.2}, "spread_across_methods_in_powers_of_ten": 3.9, "in_ωB97M-V": {"set_by": "the products' parting", "ΔH_kJ_per_mol": 280, "log10_of_the_prefactor_of_exp(−ΔH/RT)_per_s": 21.4}}, "400 °C": {"log10_of_the_rate_per_s": {"ωB97M-V": -0.4, "PBE0-D3(BJ)": 1.2, "r²SCAN-D4": 2.7, "ωB97M(2)": -0.6, "CCSD(T)": -0.4}, "spread_across_methods_in_powers_of_ten": 3.3, "in_ωB97M-V": {"set_by": "the products' parting", "ΔH_kJ_per_mol": 279, "log10_of_the_prefactor_of_exp(−ΔH/RT)_per_s": 21.3}}}, "species": [{"species": "P(NEt2)3", "name": "tris(diethylamino)phosphine", "formula": "C12H30N3P", "spin": "singlet", "starts_relaxed": {"by the learned potential": 52, "by DFT, until clearly higher": 2}, "in_PBE0-D3(BJ)": {"bonds_to_the_centre": [{"ligand": "NEt2", "count": 2, "distances_Å": {"P–N": 1.701}, "bond_order": 0.9, "relaxed_force_constant_N_per_m": 367, "ligand's_intrinsic_charge_e": -0.3}, {"ligand": "NEt2", "count": 1, "distances_Å": {"P–N": 1.735}, "bond_order": 0.83, "relaxed_force_constant_N_per_m": 332, "ligand's_intrinsic_charge_e": -0.31}], "angles_degrees": {"N–P–N": [97, 99, 111]}, "centre's_charge_e": {"intrinsic": 0.9, "Bader": 2.1}, "dipole_moment_D": 1.1, "highest_filled_level_eV": -5.45, "orbital_gap_eV": 5.23, "zero_point_energy_kJ_per_mol": 1105.5, "entropy_at_298_K_J_per_mol_K": 626, "strongest_harmonic_infrared_bands_[cm⁻¹,km/mol]": [[1042, 226], [1249, 109], [1404, 136], [3048, 153], [3124, 274]], "atoms_Å": "P 0.000 0.000 0.000; C 3.491 -0.282 0.282; C 2.432 0.656 0.841; N 1.372 1.001 -0.090; C 1.770 1.734 -1.277; C 2.475 3.045 -0.971; H 4.238 -0.511 1.045; H 4.016 0.158 -0.569; H 3.041 -1.220 -0.048; H 2.906 1.572 1.208; H 1.955 0.187 1.705; H 2.416 1.126 -1.925; H 0.862 1.937 -1.846; H 3.452 2.890 -0.510; H 1.879 3.663 -0.297; H 2.635 3.605 -1.895; C -1.720 2.382 1.345; C -1.243 2.402 -0.101; N -1.122 1.097 -0.741; C -2.406 0.530 -1.125; C -2.953 1.137 -2.405; H -1.826 3.401 1.723; H -1.006 1.856 1.980; H -2.687 1.887 1.447; H -0.277 2.903 -0.148; H -1.929 3.003 -0.706; H -3.146 0.642 -0.320; H -2.275 -0.543 -1.268; H -2.263 0.974 -3.234; H -3.913 0.683 -2.661; H -3.115 2.212 -2.309; C -1.026 -3.435 -1.271; C 0.118 -2.570 -0.769; N 0.047 -1.190 -1.204; C 0.141 -0.941 -2.628; C 1.436 -1.419 -3.264; H -1.041 -3.502 -2.360; H -1.987 -3.035 -0.942; H -0.928 -4.451 -0.883; H 0.114 -2.558 0.323; H 1.073 -3.021 -1.068; H -0.707 -1.407 -3.148; H 0.025 0.132 -2.778; H 1.533 -2.505 -3.224; H 2.301 -0.986 -2.758; H 1.471 -1.124 -4.314"}}, {"species": "P(NEt2)2", "name": "bis(diethylamido)phosphorus", "formula": "C8H20N2P", "spin": "doublet", "⟨S²⟩_in_ωB97M-V": 0.753, "starts_relaxed": {"by the learned potential": 52, "by DFT, until clearly higher": 2}, "in_PBE0-D3(BJ)": {"bonds_to_the_centre": [{"ligand": "NEt2", "count": 2, "distances_Å": {"P–N": 1.696}, "bond_order": 1.02, "relaxed_force_constant_N_per_m": 399, "ligand's_intrinsic_charge_e": -0.24}], "angles_degrees": {"N–P–N": [101]}, "centre's_charge_e": {"intrinsic": 0.47, "Bader": 1.34}, "centre's_intrinsic_spin_population": 0.74, "dipole_moment_D": 1.82, "highest_filled_level_eV": -4.21, "orbital_gap_eV": 3.0, "zero_point_energy_kJ_per_mol": 732.8, "entropy_at_298_K_J_per_mol_K": 516, "strongest_harmonic_infrared_bands_[cm⁻¹,km/mol]": [[1036, 129], [1231, 96], [3023, 96], [3045, 113], [3122, 164]], "atoms_Å": "P 0.000 0.000 0.000; C -0.102 -2.519 -2.470; C 1.066 -1.870 -1.742; N 0.750 -1.472 -0.384; C 0.770 -2.512 0.623; C 2.165 -2.784 1.159; H -0.940 -1.823 -2.530; H -0.446 -3.418 -1.955; H 0.185 -2.804 -3.484; H 1.923 -2.552 -1.720; H 1.387 -0.983 -2.291; H 0.119 -2.203 1.447; H 0.335 -3.433 0.217; H 2.148 -3.585 1.903; H 2.846 -3.086 0.360; H 2.570 -1.886 1.628; C 2.950 1.946 0.343; C 2.415 1.093 -0.796; N 0.968 1.081 -0.876; C 0.336 2.226 -1.498; C 0.288 2.119 -3.013; H 2.583 1.570 1.300; H 2.636 2.988 0.247; H 4.042 1.927 0.361; H 2.757 0.064 -0.671; H 2.821 1.442 -1.752; H 0.855 3.144 -1.201; H -0.683 2.308 -1.109; H 1.291 2.024 -3.436; H -0.177 3.005 -3.453; H -0.290 1.243 -3.311"}}, {"species": "NEt2", "name": "diethylaminyl radical", "formula": "C4H10N", "smiles": "CC[N]CC", "spin": "doublet", "⟨S²⟩_in_ωB97M-V": 0.754}], "run_times": ["search over shapes, conformers and spins, with the learned potential OrbMol-v2, 3 runs (15 to 46 atoms): 29 to 733 s each on 4 vCPUs (AMD EPYC).", "PBE0-D3(BJ) relaxations and vibrations, in the DFT code, 2 runs (31 to 46 atoms): 319 to 497 s each on 16 vCPUs (AMD EPYC).", "single points in four functionals, with PBE0's charges and bond orders, in the DFT code, 2 runs (31 to 46 atoms): 127 to 528 s each on 16 vCPUs (AMD EPYC).", "PBE0-D3(BJ) relaxations and vibrations, in the DFT code (15 atoms): 48 s on 4 vCPUs (AMD EPYC).", "single points in four functionals, with PBE0's charges and bond orders, in the DFT code (15 atoms): 64 s on 4 vCPUs (AMD EPYC).", "CCSD(T) in a triple-zeta basis, and MP2 in a quadruple-zeta one, in the DFT code, 2 runs (31 to 46 atoms): 96 to 209 s each on one H200.", "CCSD(T) in a triple-zeta basis, and MP2 in a quadruple-zeta one, in the DFT code (15 atoms): 129 s on 16 vCPUs (AMD EPYC).", "PBE0-D3(BJ) single points of the two unrelaxed fragments, in the DFT code (31 atoms): 16 s on 16 vCPUs (AMD EPYC)."]}